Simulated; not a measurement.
{"formula": "Y4Ga2S", "space_group": "C2/m", "property": "orbital make-up of the electronic states", "method": {"name": "r²SCAN, with Löwdin's projections of the states", "program": "our DFT code", "known_error": "In our tests on 61 crystals, our DFT code and VASP agreed within 0.05 eV on a centre and 1 point on a share nine times in ten, but another choice of orbitals often changes a share by 10 to 60% of itself, and typically moves a centre by 0.1 eV, or by 0.3 for an early metal's d and 0.7 for a metal's p."}, "notes": ["Our DFT code projects the states on free atoms' orbitals, made orthogonal by Löwdin's method, and our own script averages over energy, so counts and shares are approximate.", "A shell's centre is the mean energy of the middle 80% of its filled states, over all its element's atoms, and its marks are the means around their 10% and 90% points. Its count includes its share of the bonds, so a formally empty shell has one too.", "Energies are from the Fermi level, and states are counted down to −17 eV. A shell may have gaps between its marks, so its centre is a mean and needn't be a level. Weight in a distant band can pull a mark far out, and the centre too.", "Densities of states are of both spins, and are converged to about 5%, except beside narrow peaks and in dips. Those at the Fermi level are averaged over about 0.1 eV, so beside a steep edge they take in its tail.", "The rest of the states lies in shells that aren't named, such as most elements' outer s, or in no orbital, as between the atoms. Most metals' empty p shells aren't projected on, so their neighbours' counts and shares take in part of that weight.", "The d shell of Y is wide enough to take in part of the neighbours' states, so its weight in the filled states and at the Fermi level can be too high."], "caution": "The crystal's structure or ground state is in some doubt; see the notes after the results.", "values": {"filled_shells": {"Y 4d": {"electrons_per_atom": 2.0, "centre_eV": -2.02, "lower_mark_eV": -6.4, "upper_mark_eV": -0.3}, "Ga 4s": {"electrons_per_atom": 1.2, "centre_eV": -6.23, "lower_mark_eV": -7.7, "upper_mark_eV": -4.2}, "Ga 4p": {"electrons_per_atom": 2.5, "centre_eV": -1.67, "lower_mark_eV": -4.5, "upper_mark_eV": -0.6}, "S 3p": {"electrons_per_atom": 4.6, "centre_eV": -5.08, "lower_mark_eV": -5.7, "upper_mark_eV": -3.9}}, "states_at_the_fermi_level_per_eV_per_atom": 0.46, "mean_states_per_eV_per_atom_in_ranges_from_the_fermi_level": {"−1.5 to 0 eV": 0.72, "−0.3 to 0 eV": 0.45, "0 to 0.3 eV": 0.69, "0 to 1.5 eV": 0.62}, "shares_at_the_fermi_level_percent": {"Y 4d": 79, "Ga 4p": 12, "S 3p": 1, "Ga 4s": 1, "the rest": 7}, "states_at_the_fermi_level_per_eV_per_atom_of_its_element": {"Y 4d": 0.64, "Ga 4s": 0.011, "Ga 4p": 0.19, "S 3p": 0.037}}, "structure": {"cell": {"a": 12.041, "b": 4.121, "c": 8.477, "beta": 124.82}, "sites": [["Y", "4i", 0.0857, 0, 0.376], ["Y", "4i", 0.324, 0, 0.9103], ["Ga", "4i", 0.3803, 0, 0.3343], ["S", "2a", 0, 0, 0]], "relaxed_in": "r²SCAN", "starting_structure": "a calculated one from the Alexandria database"}, "ground_state": {"method": "r²SCAN", "program": "our DFT code", "energy_above_hull_meV_per_atom": 35, "magnetic_order": "antiferromagnetic"}, "notes_on_the_results": {"notes": ["Within 1.5 eV of the Fermi level the density of states, per eV and atom and averaged over about 0.1 eV, is highest (0.95) at −0.95 eV. It stays above half of that from −1.93 to −0.28 eV, which reaches beyond those 1.5 eV. Within 1.5 eV of the Fermi level it is lowest (0.34) at +1.30 eV.", "The remaining notes are on the crystal's structure and ground state.", "Only some starts reach its moments, and DFT often gives such a metal moments that the real one lacks, so this one's may not be real."]}, "run_times": {"this_property": ["Our DFT code, r²SCAN single point with density of states (14 atoms, 243 k-points, 1,445-point k-mesh for the density of states, spin-polarised): 2.2 min on 16 vCPUs (AMD EPYC)."]}}